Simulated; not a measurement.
{"formula": "Mg2Sn2As3P", "space_group": "C2", "property": "Mössbauer parameters", "of": {"nucleus": "119Sn"}, "method": {"name": "r²SCAN+rVV10", "program": "dft", "known_error": "In our tests its isomer shifts missed 27 measured ones by 0.12 mm/s on average, and its splittings were typically a quarter off, and too large for tin(II)."}, "notes": ["The parameters are for atoms at rest. The splitting has the sign of eQVzz, for the excited nucleus's tabulated quadrupole moment Q of −132 mb (Stone, IAEA, INDC(NDS)-0833, 2021).", "The isomer shift is against CaSnO₃ or SnO₂, from the density at the nucleus by a straight line that is fitted to measured shifts. How well it ranks similar crystals hasn't been tested.", "Spin–orbit coupling is left out, which can move the gradients at and beside Sn. In our tests it moved some heavy elements' by next to nothing, and Bi's in Bi₂Se₃ by over half.", "Where the asymmetry is near 1, the signs and Vzz's axis say little.", "The remaining notes are on the crystal's structure and ground state.", "The gap in r²SCAN+rVV10 is typically 20 to 30% too narrow, by our tests."], "structure": {"cell": {"a": 13.185, "b": 6.045, "c": 6.005, "beta": 116.86}, "sites": [["Mg", "4c", 0.121, 0, 0.863], ["Sn", "4c", 0.1242, 0.5104, 0.3778], ["As", "2a", 0, 0.2578, 0], ["As", "4c", 0.2502, 0.2578, 0.7532], ["P", "2b", 0, 0.7495, 0.5]], "relaxed_in": "r²SCAN+rVV10", "starting_structure": "a calculated one from the Open Quantum Materials Database"}, "values": {"sites": {"Sn": {"isomer_shift_mm_per_s": 1.69, "quadrupole_splitting_mm_per_s": 0.05, "Vzz_1e21_V_per_m2": -0.55, "asymmetry": 0.85, "Vzz_axis": "at 74° to its shortest bond (to P)"}}}, "ground_state": {"method": "r²SCAN+rVV10", "program": "dft", "energy_above_hull_meV_per_atom": 2, "magnetic_order": "none"}, "notes_on_the_results": {"notes": ["By Löwdin's projections, Sn's valence shell holds 1.28 s and 2.22 p electrons, of which the p orbital along the axis of Vzz holds 0.74 electrons, and the two across it 0.74 each on average. These counts move charge from anions to cations, so they compare only between sites with like neighbours, and to about 0.03 electron. So small an imbalance says little about the gradient. In a few test crystals an s electron was worth about +3.6 mm/s of shift, and a p electron −0.4."]}, "run_times": {"this_property": ["r²SCAN+rVV10 single point with electric field gradients (8 atoms, 200 k-points): 23 s on 4 vCPUs (AMD EPYC).", "r²SCAN+rVV10 single point (8 atoms, 200 k-points): 31 s on 4 vCPUs (AMD EPYC).", "Together these used 3.6 vCPU-minutes."]}}